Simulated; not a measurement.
{"formula": "BaO", "space_group": "Fm-3m", "property": "relaxed structure and formation energy", "method": {"name": "r²SCAN", "program": "dft", "known_error": "On oxides and halides in our tests, it missed measured formation enthalpies by 0.07 eV per atom and volumes by 1% on average. Its competing phases and elements may have used one too. Put on one zero, their energies agreed within 0.13 meV per atom in nine of ten, but about one magnetic run in fifty ended in another state."}, "notes": ["A learned potential took the relaxation's first steps, and DFT finished it. No distortion of lower symmetry was looked for, except any that an order of spins or orbitals brings, so the crystal may be unstable against one.", "The hull is built from a list of measured and predicted phases of these elements, in the same method. Most of those were relaxed by a learned potential and then loosely by DFT, which in a few left the potential's cell as it was.", "The formation energy is relative to bcc Ba and O₂ molecules.", "The gap in r²SCAN is typically 20 to 30% too narrow, by our tests."], "structure": {"cell": {"a": 5.544}, "sites": [["Ba", "4a", 0, 0, 0], ["O", "4b", 0.5, 0.5, 0.5]], "relaxed_in": "r²SCAN", "before_relaxation": {"source": "a measured one from the Crystallography Open Database", "space_group": "Fm-3m", "cell": {"a": 5.523}, "sites": [["Ba", "4a", 0, 0, 0], ["O", "4b", 0.5, 0.5, 0.5]]}}, "values": {"formation_energy_eV_per_atom": -2.76, "energy_above_hull_meV_per_atom": 0, "cohesive_energy_eV_per_atom": 5.2, "band_gap_eV": 2.38, "gap_is_direct": true, "least_direct_gap_eV": 2.38, "density_g_per_cm3": 5.98, "volume_Å3_per_atom": 21.3, "magnetic_order": "none", "dimensions_of_bonding": 3, "is_polar": false, "nearest_neighbours_Å": {"Ba–O": 2.77}, "neighbours": {"Ba": "6 O at 2.77 Å [BaO₆ octahedron]", "O": "6 Ba at 2.77 Å"}, "shortest_distances_of_other_pairs_Å": {"Ba–Ba": 3.92}, "lowest_mixture_of_other_formulas": [{"formula": "Ba4O3", "space_group": "R-3m", "share_of_atoms": 0.7, "formation_energy_eV_per_atom": -2.317, "structure_is_from": "Alexandria"}, {"formula": "BaO2", "space_group": "I4/mmm", "share_of_atoms": 0.3, "formation_energy_eV_per_atom": -2.087, "structure_is_from": "the Materials Project"}], "energy_above_that_mixture_meV_per_atom": -511}, "measured": ["Measured at an unlisted temperature: a = 5.523 Å (Wyckoff, Crystal Structures, volume 1, 1963; COD 9008599). That cell is probably in the old kX units, and so may be 0.2% too short. The relaxed volume is 1.1% larger.", "The measured enthalpy of formation is −2.841 eV per atom, at room temperature, taken here to be of the form with space group Fm-3m (quoted by Friedrich et al., arXiv:1811.08952, 2018).", "The measured cohesive energy is 5.04 eV per atom, with the zero-point motion left in, extrapolated to 0 K, from enthalpies of formation and atomisation (assessed by Santana et al., arXiv:1608.06321, 2016).", "The measured bulk modulus is 75.4 GPa (quoted by Toher et al., arXiv:1611.05714, 2016).", "The measured isotropic shear modulus is 35.4 GPa (quoted by Toher et al., arXiv:1611.05714, 2016).", "The measured isotropic Poisson's ratio is 0.297 (quoted by Toher et al., arXiv:1611.05714, 2016).", "The measured melting point is 2246 K (quoted by Seko et al., arXiv:1310.1546, 2013).", "The measured heat capacity is 23.65 J/(K·mol of atoms), at 298.15 K (quoted by the CRC Handbook of Chemistry and Physics, 2000).", "The measured standard entropy is 36.05 J/(K·mol of atoms), at 298.15 K (quoted by the CRC Handbook of Chemistry and Physics, 2000).", "The measured highest zone-centre phonon that isn't an LO mode is 146 cm⁻¹ (quoted by Rakesh Roshan et al., arXiv:2110.13857, 2021).", "The measured static permittivity is 34, from 248 to 333 K, by dielectric measurement (quoted by Young and Frederikse, Journal of Physical and Chemical Reference Data, 1973).", "The measured electronic permittivity is 3.83 (quoted on the web site homepages.ucl.ac.uk).", "The measured electron affinity is 0.57 eV (quoted on the web site homepages.ucl.ac.uk).", "The measured elastic constants are C₁₁ = 126.1 GPa, C₁₂ = 50 GPa and C₄₄ = 33.7 GPa (quoted by Morozovska et al., arXiv:0910.2421, 2009).", "A measured enthalpy of formation is usually for about 298 K, and from the elements in their standard states. It includes zero-point motion and the heat that the compound and its elements take up from 0 K, which a calculated formation energy leaves out.", "A measured cohesive energy includes spin–orbit coupling, which usually lowers it, and which matters only with heavier elements. Zero-point motion, which a calculated one leaves out, lowers it too, unless that has been taken out.", "Measured: band gap 3.8 eV (cubic, 300 K).", "Measured: band gap 3.95 eV.", "Measured: band gap 3.98 eV (NaCl structure, 2 K, direct, at X).", "Measured: cohesive energy 5.09 eV per atom.", "Measured: cohesive energy 5.15 eV per atom (from formation heats).", "Measured: cohesive energy 5.12 eV per atom (atomization enthalpy at 298 K, from measured heats, thermochemical cycle).", "Measured: density 6.02 g/cm³ (halite type).", "Measured: density 5.992 g/cm³ (rock salt, 298 K, X-ray density).", "Measured: density 5.992 g/cm³ (cubic, single crystal, 298 K).", "Measured: formation enthalpy -553.5 kJ/mol, or -2.868 eV/atom.", "Measured: formation enthalpy -553.5 kJ/mol (NaCl type, 298 K).", "Measured: formation enthalpy -133.4 kcal/mol (rock-salt, 298 K).", "Measured: smallest direct gap 3.98 eV (NaCl type, single crystal, 2 K, direct gap at X point)."], "notes_on_the_results": {"notes": ["Through its 6 O, Ba shares edges with 12 Ba, and corners with 6 Ba (Ba–O–Ba 180°).", "Another structure of this formula, one from the Materials Project in space group Cmcm, lies 10 meV per atom above the crystal.", "The relaxed crystal is itself among the listed phases, one from the Materials Project, and the Materials Project or the COD lists a sample in its space group.", "No moments survive from a start with parallel spins.", "The band gap is direct, at X."]}, "run_times": {"relaxation_and_ground_state": ["The learned potential PET-MAD, first guess at the structure, which DFT may not use (2 atoms): 9 s on 4 vCPUs (AMD EPYC).", "r²SCAN single point, 2 runs (2 atoms): 4 s (6×6×6 k-mesh, spin-polarised) and 4 s (1,024 k-points) on 4 vCPUs (Intel Xeon).", "r²SCAN relaxation (2 atoms, 6×6×6 k-mesh, 4 steps): 5 s on 4 vCPUs (Intel Xeon).", "r²SCAN single point with band energies, 3 runs (2 atoms, 6×6×6 k-mesh): from 4 s (bands at 17 k-points) to 5 s (bands at 68 k-points) on 4 vCPUs (Intel Xeon), summing to 13 s.", "Together these used 2.3 vCPU-minutes."]}}